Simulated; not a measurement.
{"formula": "Y2ZrTe4", "space_group": "C2/m", "property": "band gap", "method": {"name": "HSE06, without phonons or spin–orbit coupling, but for the values that name the coupling", "program": "dft", "known_error": "In our tests HSE06 closed several narrow gaps, of up to 0.3 eV, and an optical one of 0.75 eV. A zero can also be false where the real crystal has a lower symmetry."}, "notes": ["The calculation keeps the crystal's symmetry, so it could miss a gap that needs orbitals or charges to order, or atoms to pair."], "structure": {"cell": {"a": 15.492, "b": 4.261, "c": 7.518, "beta": 118.75}, "sites": [["Y", "4i", 0.2516, 0, 0.2361], ["Zr", "2a", 0, 0, 0], ["Te", "4i", 0.1126, 0, 0.7804], ["Te", "4i", 0.3798, 0, 0.7108]], "relaxed_in": "r²SCAN+rVV10", "starting_structure": "a calculated one from the Alexandria database"}, "values": {"band_gap_eV": 0.0, "band_gap_with_spin_orbit_eV": 0.0}, "ground_state": {"method": "r²SCAN+rVV10", "program": "dft", "energy_above_hull_meV_per_atom": 80, "band_gap_eV": 0.0, "band_gap_with_spin_orbit_eV": 0.0, "magnetic_order": "none"}, "notes_on_the_results": {"notes": ["The valence and conduction bands overlap, by at least 0.21 eV.", "When HSE06 is made self-consistent with spin–orbit coupling, any gap is still under 0.05 eV."]}, "run_times": {"this_property": ["HSE06 single point with band energies (7 atoms, 80 k-points, bands at 7 k-points): 34 s on 16 vCPUs (Intel Xeon).", "HSE06+SOC single point with band energies (7 atoms, 80 k-points, bands at 2 k-points): 4.1 min on 32 vCPUs (Intel Xeon).", "Together these used 2.3 vCPU-hours."]}}